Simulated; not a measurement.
{"material": "amorphous HfAl₂O₅", "defect": "interstitial F", "method": "These results are calculated by density functional theory, in the hybrid HSE06 unless a key names another functional. The film is modelled by 6 periodic cells, with no surface, which were chosen from 8 for a low energy and a wide gap. First the learned potential PET-MAD-S 1.6 quenched them from the melt at about 70 K/ps, with springs to keep hot anions from pairing. r²SCAN then aged each by keeping whichever of over 100 local disturbances lowered it, and r²SCAN+rVV10 relaxed it to zero stress. Plain r²SCAN then relaxed its atoms once more. Each site is a random hollow of a cell. The film only relaxes about the defect, and isn't melted or annealed with it, so an impurity that was there during growth may be bonded otherwise. The search can move the defect by a bond or more, and to another place at each charge. Our plane-wave PAW DFT code relaxed each charge at fixed volume and spin, first in r²SCAN (500 eV) from distorted starts and from the neighbouring charges' structures, and then in HSE06 (450 eV) from the best of those, at the k-point (¼, ¼, ¼), with Γ too for the band edges. Spin–orbit coupling and zero-point motion are left out. Charged cells have Kumagai and Oba's correction, and vertical levels that of Gake et al., both in our own code, with the film's dielectric constants from perturbation theory in r²SCAN, at Γ in one to three of its cells.", "known_error": "In our tests, mostly on vacancies, H and main-group guests in oxides and nitrides, a site's thermodynamic level in HSE06 moved by 0.05 eV in VASP at the same structures (root mean square), by 0.2 in a cell four times as large, and by 0.2 with 60% more starts, which moved a mean of six sites by 0.1. Most hardly moved, and a few by 1 eV or more. Those starts moved HSE06's vertical levels by 0.4 eV, and formation energies in both HSE06 and r²SCAN by 0.2, apart from two sites in Si₃N₄. Where we compared them, HSE06's gaps of such cells lay from about 1.5 eV under measured ones (SiO₂ and AlN) to about 1 over (Nb₂O₅), so whether a level near an edge is in a real film's gap isn't settled.", "check_against_measurements": "In HSE06, eleven vertical levels in amorphous oxides were 0.9 eV from measured absorption, photoemission and detrapping energies (root mean square), which misses our bar of 0.6, though an absorption also has the attraction that these leave out. The error in a change was 1.2 eV, against 2.1 for predicting none. HSE06's thermodynamic levels in two silicate glasses failed against redox potentials in melts: under 80% of pairs were in order, and changes were worse than predicting none. A melt compensates each charge and these cells don't, and the errors follow the defect's charge, by about 1 eV for each unit.", "definitions": "A level is the Fermi level at which two relaxed charges are equal in energy, whatever barrier lies between them. A vertical level keeps the atoms of its first charge, and has no attraction between electron and hole. Each method's edges are its own highest filled and lowest empty levels of the same cell with nothing added. They can be tail states, and they and the film's own traps can lie on the miscoordinated atoms that a fast quench leaves. U is the level at which a charge gains an electron less that at which it loses one. It is given only at sites where every carrier is on or beside the defect, so its mean needn't be the difference of the mean levels. A carrier counts as spread if under about half of it lies in a sphere of 15 atoms' volume. So small a cell can't hold a shallow, hydrogen-like state. A state with no unpaired electron is spin-restricted. Each method has its own state of each charge, which is the lowest that it found, except that one with a spread carrier has to be 0.7 eV lower to count, and one with a carrier trapped elsewhere 0.5 eV. Charges that weren't tried can be lower, as the film itself can trap further carriers. A bond is any contact within 0.45 Å of the covalent radii's sum that no third atom bridges at over 80°. Formation energies have the Fermi level at the method's own valence edge, and exchange atoms with F₂ molecules. They leave out what the glass itself gained, where undoing the defect shows a gain.", "charges_tried": ["0", "−1"], "sites": 6, "levels": [{"charges": "0/−1", "above_valence_edge_in_hse06_ev": {"mean": 1.1, "standard_deviation": 0.21, "sites": 6}, "below_conduction_edge_in_hse06_ev": {"mean": 4.63, "standard_deviation": 0.14, "sites": 6}, "above_valence_edge_by_site_in_hse06_ev": [1.36, 1.15, 1.32, 0.91, 0.92, 0.92], "above_valence_edge_where_all_carriers_are_on_or_beside_the_defect_in_hse06_ev": {"mean": 1.19, "standard_deviation": 0.2, "sites": 4}, "above_valence_edge_in_r2scan_ev": {"mean": 0.4, "standard_deviation": 0.19, "sites": 6}, "notes_on_hse06": ["At 4 of the 6 sites the spin changes on the atoms beside the F, and hardly on the F itself.", "At 2 of the 6 sites a carrier lies mainly on the film's atoms beyond the defect's first neighbours at charge 0, in a trap that the film has anyway or that the defect made."]}], "vertical_levels": [{"from_charge": "0", "to_charge": "−1", "above_valence_edge_in_hse06_ev": {"mean": 3.08, "standard_deviation": 0.35, "sites": 4}, "below_conduction_edge_in_hse06_ev": {"mean": 2.69, "standard_deviation": 0.23, "sites": 4}, "above_valence_edge_by_site_in_hse06_ev": [3.45, 2.95, 3.27, null, null, 2.66], "notes_on_hse06": ["At 2 of the 6 sites there is no value, as a carrier lay away from the defect, the orbital nearest the gap wasn't the defect's, the changed state wasn't found on it, or a calculation failed. The mean leaves such sites out."]}], "states_in_hse06": [{"charge": "0", "sites_by_where_its_carriers_lie": {"on or beside the defect": 4, "some trapped elsewhere in the film": 2}, "sites_where_it_is_the_lowest_of_the_charges_tried_somewhere_in_the_gap": 6, "sites_by_unpaired_electrons": {"1": 6}, "sites_by_element_with_most_spin": {"O": 6}, "the_guests_spin_and_bonds_are_of": "the 4 of these sites with no carrier elsewhere", "spin_on_the_added_F_where_the_state_has_unpaired_electrons": {"mean": 0.03, "standard_deviation": 0.02, "sites": 4}, "bonds_of_the_added_F": {"Al": {"mean_number": 1.2, "mean_length_angstrom": 1.86}, "Hf": {"mean_number": 1.0, "mean_length_angstrom": 2.31}}, "formation_energy_in_hse06_ev": {"mean": -1.08, "standard_deviation": 0.69, "sites": 6}, "formation_energy_in_r2scan_ev": {"mean": -1.47, "standard_deviation": 0.69, "sites": 6}}, {"charge": "−1", "sites_where_it_is_the_lowest_of_the_charges_tried_somewhere_in_the_gap": 6, "sites_by_unpaired_electrons": {"0": 6}, "bonds_of_the_added_F": {"Al": {"mean_number": 1.2, "mean_length_angstrom": 1.9}, "Hf": {"mean_number": 0.8, "mean_length_angstrom": 2.16}}, "formation_energy_in_hse06_ev": {"mean": 0.02, "standard_deviation": 0.87, "sites": 6}, "formation_energy_in_r2scan_ev": {"mean": -1.07, "standard_deviation": 0.85, "sites": 6}}], "film": {"cells": 6, "atoms_in_a_cell": {"Al": 28, "Hf": 14, "O": 70}, "atoms_of_all_its_cells_by_number_of_bonds_in_r2scan": {"Al": {"4": 67, "5": 84, "6": 17}, "Hf": {"5": 4, "6": 35, "7": 39, "8": 6}, "O": {"2": 12, "3": 315, "4": 93}}, "density_in_r2scan_rvv10_g_per_cm3": 5.79, "static_dielectric_constant_in_r2scan": 13.41, "electronic_dielectric_constant_in_r2scan": 3.41, "gap_in_hse06_ev": 5.73, "gap_in_r2scan_ev": 4.59, "cells_found_to_trap_one_hole_stably_with_nothing_added_in_hse06": "6 of 6", "level_of_that_hole_above_valence_edge_in_hse06_ev": {"mean": 0.83, "standard_deviation": 0.22, "sites": 6}, "cells_found_to_trap_one_electron_stably_with_nothing_added_in_hse06": "6 of 6", "level_of_that_electron_above_valence_edge_in_hse06_ev": {"mean": 5.22, "standard_deviation": 0.3, "sites": 6}}, "run_times": ["a batch of r²SCAN relaxations in our DFT code, 56 runs (112 to 113 atoms): 14 to 1,466 s each on 16 vCPUs (AMD EPYC, Intel Xeon).", "a batch of r²SCAN single points in our DFT code, 6 runs (112 atoms): 10 to 14 s each on 16 vCPUs (AMD EPYC).", "a batch of HSE06 relaxations in our DFT code, 25 runs (2 to 113 atoms): 12 to 1,594 s each on 16 vCPUs (AMD EPYC).", "a batch of HSE06 single points in our DFT code, 10 runs (112 to 113 atoms): 27 to 446 s each on 16 vCPUs (AMD EPYC)."]}